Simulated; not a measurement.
{"material": "La₀.₅Bi₀.₅ScO₃/K₀.₅Ag₀.₅TaO₃ on K₀.₅Ag₀.₅TaO₃(001)", "family": "junctions of perovskite oxides", "design": {"substrate": "K0.5Ag0.5TaO3", "face": "001", "first": "La0.5Bi0.5ScO3", "second": "K0.5Ag0.5TaO3"}, "junction": "La₀.₅Bi₀.₅ScO₃/K₀.₅Ag₀.₅TaO₃ on K₀.₅Ag₀.₅TaO₃(001)", "structure": "perovskite", "substrate": "K₀.₅Ag₀.₅TaO₃", "face": "(001)", "method": {"program": "dft", "version": "0.2.0 for most permittivities and relaxations of superlattices", "settings": "PAW at 520 eV. Each layer is relaxed in r²SCAN as a strained bulk crystal. Its band edges are those of a dielectric-dependent hybrid, which is PBE0 with its share of exact exchange set once to the inverse of the layer's electronic permittivity in r²SCAN. r²SCAN adds the shifts from a finer k-mesh and from spin–orbit coupling. The potentials at the atoms of an r²SCAN superlattice line up the two layers, whose middles are held while the interfaces relax, and the barriers are the mean of its two interfaces'."}, "check_against_measurements": {"summary": "The barrier for holes was compared with five measured junctions (Schafranek et al., 2011; Treske et al., 2015; Baniecki et al., 2017; Kim et al., 2019; Hoffmann et al., 2026), which are too few for a verdict. Two of the five are photoemission values that their authors think 0.3 and 0.4 eV too small, and two more junctions were left out since laboratories disagree. Its mean error was 0.58 eV in a value, more than the measured values' mean size of 0.34 eV, and 0.43 eV in a change between two junctions, which beats predicting no change (0.73 eV) only through one of the five. Two barriers calculated as 1.1 eV were measured as 0.16 and 0.30 eV, and one calculated as −0.54 eV as 0.15 eV. HSE06, which hadn't been chosen beforehand, did better on the same five, with 0.37 eV in a value and 0.16 eV in a change. The barrier for electrons did worse than predicting no change, with a mean error of 1.2 eV on six junctions, whose values were derived from valence offsets and gaps, or from tunnelling fits that their authors call underestimates (Kim et al., 2017 and 2019; Cho et al., 2021). Alloys and the gaps are unchecked.", "properties": {"barrier for holes": {"bar": "missed, with too few cases, an error in a change of 0.43 eV, against a bar of 0.35 and 0.73 for predicting no change, and an error in a value of 0.58 eV, against a bar of 0.17", "least_change_taken_as_resolved": "0.75 eV"}}, "failed": {"barrier for electrons": "an error in a change of 0.83 eV, against a bar of 0.13 and 0.27 for predicting no change"}}, "warnings": "An alloy is one small ordered cell, the interfaces are undoped, and the atoms don't vibrate. Whether a layer could be grown, or would relax its strain, separate or take another structure, is untested. Each bulk layer keeps a centre of inversion, so a ferroelectric is calculated unpolarised. The superlattice's free planes can polarise. In five junctions with a titanate, barring their moves in the plane changed the r²SCAN line-up by up to 0.05 eV. Relaxed in the DFT code's r²SCAN, eleven alloys' lattice constants lay from 0.1% below to 0.8% above the interpolated ones, so an alloy's strains can be out by that much. Two B cations in equal amounts are in rock-salt order, whose gap may be far from a random alloy's. The layers share an AO plane at one interface and a BO₂ plane at the other, and the barriers are the mean of the two. Those planes leave no charge even where the cations' valences differ, so any electron gas is left out.", "definitions": "The barrier for electrons is the second layer's conduction edge less the first's, and that for holes is the first's valence edge less the second's. Of the four methods, the last is the result, and the only one that the check against measurements speaks of. The substrate only sets the lattice in the plane. Strain is positive under tension, against a lattice that in an alloy is interpolated linearly between calculated ones.", "barriers_from_the_first_layer_into_the_second_eV": {"r²SCAN": {"electrons": -1.425, "holes": 0.484}, "HSE06": {"electrons": -1.413, "holes": 0.729}, "dielectric-dependent hybrid": {"electrons": -1.391, "holes": 0.665}, "that hybrid with spin–orbit coupling": {"electrons": -0.86, "holes": 0.658}}, "calculated_alignment": "staggered (type II)", "layers": [{"material": "La₀.₅Bi₀.₅ScO₃", "is_an_ordered_model_of_an_alloy": true, "strains_along_the_cell_vectors_in_the_plane_percent": [-2.05, -2.05], "principal_strains_in_the_plane_percent": [-2.05, -2.05], "strain_along_the_growth_percent": 2.06, "mean_bonds_A": {"Sc–O": 2.097}, "mean_B_O_B_angles_degrees": {"in the plane": 145.2, "across the plane": 148.9}, "electronic_permittivity_r2scan": 5.34, "share_of_exact_exchange": 0.187, "orbitals_of_the_edges_r2scan": {"valence": {"O 2p": 0.788, "La 5d": 0.007, "La 4f": 0.01, "Bi 6s": 0.175, "Bi 6p": 0.013}, "conduction": {"O 2s": 0.062, "O 2p": 0.144, "Sc 3d": 0.201, "La 5d": 0.021, "La 4f": 0.028, "Bi 6p": 0.529}}, "gap_eV": {"r²SCAN": 3.499, "HSE06": 4.214, "dielectric-dependent hybrid": 4.461, "that hybrid with spin–orbit coupling": 3.786}, "structure_before_relaxing_A": {"symbols": ["O", "O", "O", "O", "O", "O", "O", "O", "O", "O", "O", "O", "Sc", "Sc", "Sc", "Sc", "La", "Bi", "La", "Bi"], "cell": [[5.598, 0.0, 0.0], [0.0, 5.598, 0.0], [0.0, 0.0, 8.18293]], "positions": [[1.25955, 1.53945, -0.204579], [4.05855, 1.25955, 0.204579], [1.53945, 4.33845, -0.204579], [4.33845, 4.05855, 0.204579], [0.279892, 0.0, 2.045733], [2.519108, 2.799, 2.045733], [1.25955, 1.53945, 4.296044], [4.05855, 1.25955, 3.886886], [1.53945, 4.33845, 4.296044], [4.33845, 4.05855, 3.886886], [-0.279892, 0.0, 6.137198], [3.078892, 2.799, 6.137198], [0.0, 0.0, 0.0], [2.799, 2.799, 0.0], [0.0, 0.0, 4.091465], [2.799, 2.799, 4.091465], [2.799, 0.0, 2.045733], [0.0, 2.799, 2.045733], [2.799, 0.0, 6.137198], [0.0, 2.799, 6.137198]]}, "structure_after_relaxing_A": {"symbols": ["O", "O", "O", "O", "O", "O", "O", "O", "O", "O", "O", "O", "Sc", "Sc", "Sc", "Sc", "La", "Bi", "La", "Bi"], "cell": [[5.598, 0.0, 0.0], [0.0, 5.598, 0.0], [0.0, 0.0, 8.248142]], "positions": [[1.103696, 1.697995, 7.73624], [3.860923, 1.07433, 0.340265], [1.737077, 4.52367, 7.907876], [4.494304, 3.900005, 0.511902], [0.505613, 0.17474, 2.062035], [2.196748, 2.912563, 2.062035], [1.103696, 1.697995, 4.635973], [3.860923, 1.07433, 3.783805], [1.737077, 4.52367, 4.464336], [4.494304, 3.900005, 3.612169], [5.092387, -0.17474, 6.186106], [3.401252, 2.685437, 6.186106], [0.0, 0.0, -0.0], [2.799, 2.799, -0.0], [0.0, 0.0, 4.124071], [2.799, 2.799, 4.124071], [2.849787, -0.214048, 2.062035], [-0.056732, 2.61527, 2.062035], [2.748213, 0.214048, 6.186106], [0.056732, 2.98273, 6.186106]]}}, {"material": "K₀.₅Ag₀.₅TaO₃", "is_an_ordered_model_of_an_alloy": true, "strains_along_the_cell_vectors_in_the_plane_percent": [0.0, 0.0], "principal_strains_in_the_plane_percent": [0.0, 0.0], "strain_along_the_growth_percent": 0.54, "mean_bonds_A": {"Ta–O": 1.983}, "mean_B_O_B_angles_degrees": {"in the plane": 179.8, "across the plane": 179.8}, "electronic_permittivity_r2scan": 5.31, "share_of_exact_exchange": 0.188, "orbitals_of_the_edges_r2scan": {"valence": {"O 2p": 0.82, "Ag 4d": 0.178}, "conduction": {"Ta 5d": 1.0}}, "gap_eV": {"r²SCAN": 2.558, "HSE06": 3.53, "dielectric-dependent hybrid": 3.735, "that hybrid with spin–orbit coupling": 3.584}, "structure_before_relaxing_A": {"symbols": ["O", "O", "O", "O", "O", "O", "O", "O", "O", "O", "O", "O", "Ta", "Ta", "Ta", "Ta", "K", "Ag", "K", "Ag"], "cell": [[5.598, 0.0, 0.0], [0.0, 5.598, 0.0], [0.0, 0.0, 7.917]], "positions": [[1.25955, 1.53945, -0.197919], [4.05855, 1.25955, 0.197919], [1.53945, 4.33845, -0.197919], [4.33845, 4.05855, 0.197919], [0.279908, 0.0, 1.97925], [2.519092, 2.799, 1.97925], [1.25955, 1.53945, 4.156419], [4.05855, 1.25955, 3.760581], [1.53945, 4.33845, 4.156419], [4.33845, 4.05855, 3.760581], [-0.279908, 0.0, 5.93775], [3.078908, 2.799, 5.93775], [0.0, 0.0, 0.0], [2.799, 2.799, 0.0], [0.0, 0.0, 3.9585], [2.799, 2.799, 3.9585], [2.799, 0.0, 1.97925], [0.0, 2.799, 1.97925], [2.799, 0.0, 5.93775], [0.0, 2.799, 5.93775]]}, "structure_after_relaxing_A": {"symbols": ["O", "O", "O", "O", "O", "O", "O", "O", "O", "O", "O", "O", "Ta", "Ta", "Ta", "Ta", "K", "Ag", "K", "Ag"], "cell": [[5.598, 0.0, 0.0], [0.0, 5.598, 0.0], [0.0, 0.0, 7.959881]], "positions": [[1.400765, 1.398228, 7.957234], [4.196732, 1.397726, -3.3e-05], [1.401268, 4.200274, 7.959914], [4.197235, 4.199772, 0.002647], [0.00146, 0.002152, 1.98997], [2.796919, 2.797313, 1.98997], [1.400765, 1.398228, 3.982587], [4.196732, 1.397726, 3.979973], [1.401268, 4.200274, 3.979908], [4.197235, 4.199772, 3.977294], [5.59654, -0.002152, 5.969911], [2.801081, 2.800687, 5.969911], [-0.0, -0.0, -0.0], [2.799, 2.799, 0.0], [-0.0, -0.0, 3.979941], [2.799, 2.799, 3.979941], [2.79897, -4.2e-05, 1.98997], [1.6e-05, 2.798903, 1.98997], [2.79903, 4.2e-05, 5.969911], [-1.6e-05, 2.799097, 5.969911]]}}], "superlattice": {"thicknesses_A": {"K₀.₅Ag₀.₅TaO₃": 21.9, "La₀.₅Bi₀.₅ScO₃": 26.8}, "atoms_held": [1, 3, 6, 8, 11, 14, 17, 20, 23, 26, 29, 31, 34, 36, 39, 42, 45, 48, 51, 53, 56, 59, 63, 66, 70, 73, 76, 79, 82, 85, 89, 92, 95, 98, 102, 105, 108, 111, 115, 118], "structure_before_relaxing_A": {"symbols": ["O", "O", "O", "O", "O", "O", "O", "O", "O", "O", "O", "O", "O", "O", "O", "O", "O", "O", "O", "O", "O", "O", "O", "O", "O", "O", "O", "O", "O", "O", "O", "O", "O", "Ta", "Ta", "Ta", "Ta", "Ta", "Ta", "Ta", "Ta", "Ta", "Ta", "Ta", "K", "K", "K", "Ag", "Ag", "Ag", "K", "K", "Ag", "Ag", "Ag", "O", "O", "O", "O", "O", "O", "O", "O", "O", "O", "O", "O", "O", "O", "O", "O", "O", "O", "O", "O", "O", "O", "O", "O", "O", "O", "O", "O", "O", "O", "O", "O", "O", "O", "O", "O", "O", "O", "O", "Sc", "Sc", "Sc", "Sc", "Sc", "Sc", "Sc", "Sc", "Sc", "Sc", "Sc", "Sc", "Sc", "La", "La", "La", "Bi", "Bi", "Bi", "La", "La", "La", "La", "Bi", "Bi", "Bi"], "cell": [[5.598, 0.0, 0.0], [0.0, 5.598, 0.0], [0.0, 0.0, 48.696134]], "positions": [[1.400765, 1.398228, 48.693487], [1.400765, 1.398228, 7.957234], [1.400765, 1.398228, 15.917115], [4.196732, 1.397726, 7.959848], [4.196732, 1.397726, 15.919729], [1.401268, 4.200274, 3.3e-05], [1.401268, 4.200274, 7.959914], [1.401268, 4.200274, 15.919795], [4.197235, 4.199772, 7.962528], [4.197235, 4.199772, 15.922409], [0.00146, 0.002152, 1.98997], [0.00146, 0.002152, 9.949851], [0.00146, 0.002152, 17.909732], [2.796919, 2.797313, 1.98997], [2.796919, 2.797313, 9.949851], [2.796919, 2.797313, 17.909732], [1.400765, 1.398228, 3.982587], [1.400765, 1.398228, 11.942468], [1.400765, 1.398228, 19.902349], [4.196732, 1.397726, 3.979973], [4.196732, 1.397726, 11.939854], [4.196732, 1.397726, 19.899735], [1.401268, 4.200274, 3.979908], [1.401268, 4.200274, 11.939789], [1.401268, 4.200274, 19.89967], [4.197235, 4.199772, 3.977294], [4.197235, 4.199772, 11.937175], [4.197235, 4.199772, 19.897056], [5.59654, 5.595848, 5.969911], [5.59654, 5.595848, 13.929792], [2.801081, 2.800687, 5.969911], [2.801081, 2.800687, 13.929792], [2.801081, 2.800687, 21.889673], [-0.0, -0.0, -0.0], [-0.0, -0.0, 7.959881], [-0.0, -0.0, 15.919762], [2.799, 2.799, 7.959881], [2.799, 2.799, 15.919762], [-0.0, -0.0, 3.979941], [-0.0, -0.0, 11.939822], [-0.0, -0.0, 19.899703], [2.799, 2.799, 3.979941], [2.799, 2.799, 11.939822], [2.799, 2.799, 19.899703], [2.79897, 5.597958, 1.98997], [2.79897, 5.597958, 9.949851], [2.79897, 5.597958, 17.909732], [1.6e-05, 2.798903, 1.98997], [1.6e-05, 2.798903, 9.949851], [1.6e-05, 2.798903, 17.909732], [2.79903, 4.2e-05, 5.969911], [2.79903, 4.2e-05, 13.929792], [5.597984, 2.799097, 5.969911], [5.597984, 2.799097, 13.929792], [5.597984, 2.799097, 21.889673], [1.103696, 1.697995, 23.439807], [1.103696, 1.697995, 31.687949], [1.103696, 1.697995, 39.936091], [3.860923, 1.07433, 24.291974], [3.860923, 1.07433, 32.540116], [3.860923, 1.07433, 40.788258], [3.860923, 1.07433, 0.340265], [1.737077, 4.52367, 23.611443], [1.737077, 4.52367, 31.859585], [1.737077, 4.52367, 40.107727], [4.494304, 3.900005, 24.463611], [4.494304, 3.900005, 32.711753], [4.494304, 3.900005, 40.959895], [4.494304, 3.900005, 0.511902], [0.505613, 0.17474, 26.013744], [0.505613, 0.17474, 34.261886], [0.505613, 0.17474, 42.510028], [2.196748, 2.912563, 26.013744], [2.196748, 2.912563, 34.261886], [2.196748, 2.912563, 42.510028], [1.103696, 1.697995, 28.587682], [1.103696, 1.697995, 36.835824], [1.103696, 1.697995, 45.083966], [3.860923, 1.07433, 27.735514], [3.860923, 1.07433, 35.983656], [3.860923, 1.07433, 44.231798], [1.737077, 4.52367, 28.416045], [1.737077, 4.52367, 36.664187], [1.737077, 4.52367, 44.912329], [4.494304, 3.900005, 27.563878], [4.494304, 3.900005, 35.81202], [4.494304, 3.900005, 44.060162], [5.092387, 5.42326, 21.889673], [5.092387, 5.42326, 30.137815], [5.092387, 5.42326, 38.385957], [5.092387, 5.42326, 46.634099], [3.401252, 2.685437, 30.137815], [3.401252, 2.685437, 38.385957], [3.401252, 2.685437, 46.634099], [-0.0, -0.0, 23.951709], [-0.0, -0.0, 32.199851], [-0.0, -0.0, 40.447993], [2.799, 2.799, 23.951709], [2.799, 2.799, 32.199851], [2.799, 2.799, 40.447993], [2.799, 2.799, 0.0], [-0.0, -0.0, 28.07578], [-0.0, -0.0, 36.323922], [-0.0, -0.0, 44.572064], [2.799, 2.799, 28.07578], [2.799, 2.799, 36.323922], [2.799, 2.799, 44.572064], [2.849787, 5.383952, 26.013744], [2.849787, 5.383952, 34.261886], [2.849787, 5.383952, 42.510028], [5.541268, 2.61527, 26.013744], [5.541268, 2.61527, 34.261886], [5.541268, 2.61527, 42.510028], [2.748213, 0.214048, 21.889673], [2.748213, 0.214048, 30.137815], [2.748213, 0.214048, 38.385957], [2.748213, 0.214048, 46.634099], [0.056732, 2.98273, 30.137815], [0.056732, 2.98273, 38.385957], [0.056732, 2.98273, 46.634099]]}, "structure_after_relaxing_A": {"symbols": ["O", "O", "O", "O", "O", "O", "O", "O", "O", "O", "O", "O", "O", "O", "O", "O", "O", "O", "O", "O", "O", "O", "O", "O", "O", "O", "O", "O", "O", "O", "O", "O", "O", "Ta", "Ta", "Ta", "Ta", "Ta", "Ta", "Ta", "Ta", "Ta", "Ta", "Ta", "K", "K", "K", "Ag", "Ag", "Ag", "K", "K", "Ag", "Ag", "Ag", "O", "O", "O", "O", "O", "O", "O", "O", "O", "O", "O", "O", "O", "O", "O", "O", "O", "O", "O", "O", "O", "O", "O", "O", "O", "O", "O", "O", "O", "O", "O", "O", "O", "O", "O", "O", "O", "O", "O", "Sc", "Sc", "Sc", "Sc", "Sc", "Sc", "Sc", "Sc", "Sc", "Sc", "Sc", "Sc", "Sc", "La", "La", "La", "Bi", "Bi", "Bi", "La", "La", "La", "La", "Bi", "Bi", "Bi"], "cell": [[5.598, 0.0, 0.0], [0.0, 5.598, 0.0], [0.0, 0.0, 48.696134]], "positions": [[1.204571, 1.486628, 48.223853], [1.400765, 1.398228, 7.957234], [1.378465, 1.415869, 15.830611], [4.196732, 1.397726, 7.959848], [4.174604, 1.389208, 15.943203], [1.609811, 4.435444, -0.394494], [1.401268, 4.200274, 7.959914], [1.408175, 4.219119, 15.900398], [4.197235, 4.199772, 7.962528], [4.2012, 4.190084, 15.987083], [0.148786, 0.117266, 1.956587], [0.00146, 0.002152, 9.949851], [0.110794, 0.104364, 17.908982], [2.57715, 2.762486, 2.042958], [2.796919, 2.797313, 9.949851], [2.610617, 2.731922, 17.906721], [1.357095, 1.43589, 4.102585], [1.400765, 1.398228, 11.942468], [1.35845, 1.430932, 20.157608], [4.167803, 1.3699, 3.936544], [4.196732, 1.397726, 11.939854], [4.050085, 1.188006, 19.874679], [1.426164, 4.253532, 4.029375], [1.401268, 4.200274, 11.939789], [1.623558, 4.354269, 20.043623], [4.22987, 4.187765, 3.884624], [4.197235, 4.199772, 11.937175], [4.400051, 3.996636, 19.578097], [5.552823, 5.577776, 5.972617], [5.59654, 5.595848, 13.929792], [2.841246, 2.819316, 5.980456], [2.801081, 2.800687, 13.929792], [3.15623, 2.868783, 21.809199], [-0.00977, 0.007229, 0.04287], [0.0, 0.0, 7.959881], [0.022908, -0.005179, 15.919595], [2.799, 2.799, 7.959881], [2.80499, 2.783854, 15.915126], [0.043497, -0.00136, 4.020208], [0.0, 0.0, 11.939822], [-0.009034, 0.012969, 19.909604], [2.828749, 2.787839, 3.951598], [2.799, 2.799, 11.939822], [2.854236, 2.851514, 19.89317], [2.826475, 5.561605, 2.009717], [2.79897, 5.597958, 9.949851], [2.808058, 5.587526, 17.869052], [0.062432, 2.776679, 1.990669], [1.6e-05, 2.798903, 9.949851], [0.049017, 2.773896, 17.86767], [2.810505, 0.000558, 5.978362], [2.79903, 4.2e-05, 13.929792], [5.602936, 2.800697, 5.975158], [5.597984, 2.799097, 13.929792], [5.555238, 2.882698, 22.13241], [1.215736, 1.587566, 23.456574], [1.103696, 1.697995, 31.687949], [1.105262, 1.695156, 39.929376], [3.888776, 1.051458, 24.144733], [3.860923, 1.07433, 32.540116], [3.85822, 1.071994, 40.784315], [4.004641, 1.054513, -0.065304], [1.822598, 4.568606, 23.752886], [1.737077, 4.52367, 31.859585], [1.735411, 4.521536, 40.106189], [4.471338, 3.919688, 24.530192], [4.494304, 3.900005, 32.711753], [4.491076, 3.902032, 40.96815], [4.609923, 3.873771, 0.142298], [0.493916, 0.155019, 26.019957], [0.505613, 0.17474, 34.261886], [0.49668, 0.162192, 42.492628], [2.214054, 2.883654, 26.018443], [2.196748, 2.912563, 34.261886], [2.200008, 2.903434, 42.492694], [1.115413, 1.6959, 28.596], [1.103696, 1.697995, 36.835824], [1.115339, 1.669094, 45.058351], [3.873056, 1.074616, 27.737389], [3.860923, 1.07433, 35.983656], [3.85319, 1.044691, 44.279993], [1.75514, 4.527506, 28.40298], [1.737077, 4.52367, 36.664187], [1.755239, 4.536062, 44.830426], [4.516835, 3.888462, 27.57986], [4.494304, 3.900005, 35.81202], [4.513838, 3.875319, 44.088988], [5.276439, 5.339207, 21.80999], [5.097795, 5.421916, 30.139255], [5.092387, 5.42326, 38.385957], [5.198691, 5.329022, 46.633355], [3.405162, 2.684809, 30.141619], [3.401252, 2.685437, 38.385957], [3.319698, 2.771786, 46.59344], [0.052499, -0.031782, 23.977069], [0.0, 0.0, 32.199851], [-0.0021, 0.002639, 40.437045], [2.770785, 2.791512, 23.948093], [2.799, 2.799, 32.199851], [2.799368, 2.796839, 40.439663], [2.82402, 2.809838, 0.022971], [0.01081, 0.002961, 28.076579], [0.0, 0.0, 36.323922], [0.028441, 0.006877, 44.523723], [2.807468, 2.796206, 28.076295], [2.799, 2.799, 36.323922], [2.758759, 2.784806, 44.554171], [2.866154, 5.390609, 25.994645], [2.849787, 5.383952, 34.261886], [2.851579, 5.379976, 42.508015], [5.547488, 2.63723, 26.019298], [5.541268, 2.61527, 34.261886], [5.541898, 2.629543, 42.513757], [2.764098, 0.178462, 22.042871], [2.75241, 0.212629, 30.135501], [2.748213, 0.214048, 38.385957], [2.740107, 0.196863, 46.559515], [0.05789, 2.982306, 30.135392], [0.056732, 2.98273, 38.385957], [-0.072231, 3.036123, 46.688342]]}}, "run_times": ["r²SCAN relaxation of a strained layer in the DFT code, 4 runs (20 atoms): 35 to 98 s each on 16 vCPUs (AMD EPYC, Intel Xeon).", "r²SCAN bands and permittivity of a strained layer in the DFT code, 2 runs (20 atoms): 82 to 146 s each on 16 vCPUs (AMD EPYC, Intel Xeon).", "r²SCAN, HSE06, dielectric-dependent hybrid and spin–orbit levels of a strained layer in the DFT code, 2 runs (20 atoms): 121 to 189 s each on 16 vCPUs (AMD EPYC).", "r²SCAN relaxation of the superlattice (120 atoms): 198 s on 16 vCPUs (AMD EPYC)."]}